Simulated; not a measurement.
{"formula": "La2Ti2O7", "space_group": "Cmc2_1", "property": "phonon spectrum", "method": {"name": "harmonic phonons by finite displacements in r²SCAN", "program": "Our DFT code for the forces and phonopy 4.13 for the interpolation, with our own scripts for the force constants and sums", "known_error": "In our tests of r²SCAN, 11 of 136 crystals with a measured structure had an imaginary mode, and in 7 crystals whose lowest mode was at 20i to 73i cm⁻¹, VASP's lay within 9 cm⁻¹ of it."}, "notes": ["The force constants are from frozen waves at 6 distinct wavevectors, on a superlattice that is at least 7 Å across. One 10.5 Å across wasn't run, since it might have passed our limits on one calculation's memory, time or number of runs.", "The LO–TO splitting is from Born charges and ε∞ found by perturbation theory in our DFT code with r²SCAN.", "The optical frequencies at Γ are without the shift of the longitudinal modes.", "The zone's boundary is listed only where a wave doubles the cell.", "The dispersion's lines are in the reciprocal axes of the conventional cell, and run from Γ up to the wave that doubles the primitive cell. A point with * is interpolated, which is least sure for the lowest branches, and can make a real mode imaginary. At ζ = 0 the longitudinal modes have their shift for that direction. On a superlattice under 10 Å across, a low mode with * can be off by half or more, as one was in our test of HfVGe.", "A negative frequency is an imaginary one.", "Wavevectors q are in the reciprocal axes of the conventional cell. After ≡ comes the shortest equivalent one.", "The remaining notes are on the crystal's structure and ground state.", "A real form can lie above another if it is made at high pressure or temperature. DFT can also misrank two forms, as r²SCAN puts rutile above anatase, and hcp Co above bcc.", "In a wide-gap oxide of Ti, V, Nb, Ta, Mo or W, the gap in r²SCAN is typically 0 to 15% below the measured edge of absorption, by our tests."], "caution": "Some of these results are doubtful; see the notes after them.", "structure": {"cell": {"a": 3.909, "b": 25.591, "c": 5.581}, "sites": [["La", "4a", 0, 0.0525, 0], ["La", "4a", 0, 0.2022, 0.4169], ["Ti", "4a", 0, 0.337, 0.458], ["Ti", "4a", 0, 0.4392, 0.9972], ["O", "4a", 0, 0.0497, 0.527], ["O", "4a", 0, 0.1536, 0.9998], ["O", "4a", 0, 0.2805, 0.6734], ["O", "4a", 0, 0.2975, 0.1935], ["O", "4a", 0, 0.383, 0.8089], ["O", "4a", 0, 0.4077, 0.3166], ["O", "4a", 0, 0.4889, 0.7369]], "relaxed_in": "r²SCAN", "starting_structure": "a measured one from the Crystallography Open Database"}, "values": {"has_imaginary_modes": true, "most_imaginary_frequency_cm-1": -91, "most_imaginary_at": "q = (1/2, 1/2, 0)", "highest_frequency_cm-1": 838, "optical_frequencies_at_gamma_cm-1": [49, 59, 72, 74, 75, 87, 93, 96, 113, 128, 132, 139, 141, 142, 146, 172, 174, 182, 204, 209, 210, 216, 218, 225, 240, 246, 262, 278, 281, 287, 294, 303, 325, 325, 343, 343, 344, 362, 369, 388, 395, 407, 410, 418, 432, 443, 464, 481, 487, 492, 502, 517, 534, 538, 539, 571, 609, 625, 644, 735, 774, 795, 815], "highest_longitudinal_frequency_at_gamma_cm-1": 831, "frequencies_at_zone_boundary_cm-1": {"q = (1/2, 1/2, 0)": [-91, -67, 58, 65, 85, 98, 108, 110, 111, 117, 118, 125, 142, 157, 165, 167, 172, 187, 197, 216, 219, 226, 233, 241, 246, 252, 265, 270, 284, 311, 314, 330, 335, 352, 358, 368, 368, 373, 376, 382, 399, 402, 405, 418, 420, 426, 438, 458, 467, 492, 498, 502, 505, 515, 536, 550, 565, 566, 641, 644, 645, 650, 744, 760, 805, 805], "q = (1/2, 1/2, 1/2)": [-40, -40, 59, 59, 64, 64, 106, 106, 112, 112, 113, 113, 134, 134, 175, 175, 177, 177, 211, 211, 244, 244, 255, 255, 261, 261, 266, 266, 292, 292, 319, 319, 328, 328, 351, 351, 372, 372, 386, 386, 406, 406, 430, 430, 438, 438, 459, 459, 490, 490, 493, 493, 508, 508, 529, 529, 554, 554, 634, 634, 655, 655, 764, 764, 802, 802], "q = (1, 0, 0) ≡ (0, 1, 0)": [32, 40, 43, 46, 67, 68, 81, 85, 89, 92, 93, 94, 135, 137, 144, 145, 145, 151, 172, 177, 184, 201, 210, 218, 220, 222, 226, 243, 245, 267, 276, 277, 287, 305, 308, 319, 326, 339, 343, 344, 367, 367, 388, 402, 404, 431, 433, 447, 461, 472, 475, 498, 498, 505, 515, 539, 540, 571, 610, 612, 624, 673, 774, 776, 815, 818], "q = (1, 0, 1/2) ≡ (0, 1, 1/2)": [63, 63, 78, 78, 89, 89, 103, 103, 118, 118, 124, 124, 145, 145, 146, 146, 167, 167, 188, 188, 190, 190, 222, 222, 235, 235, 240, 240, 261, 261, 297, 297, 305, 305, 320, 320, 330, 330, 343, 343, 344, 344, 380, 380, 399, 399, 430, 430, 450, 450, 498, 498, 506, 506, 524, 524, 550, 550, 601, 601, 676, 676, 742, 742, 829, 829], "q = (0, 0, 1/2)": [64, 64, 76, 76, 90, 90, 102, 102, 121, 121, 124, 124, 138, 138, 145, 145, 171, 171, 184, 184, 195, 195, 222, 222, 237, 237, 242, 242, 262, 262, 292, 292, 304, 304, 320, 320, 332, 332, 344, 344, 346, 346, 375, 375, 399, 399, 431, 431, 448, 448, 498, 498, 511, 511, 524, 524, 547, 547, 601, 601, 676, 676, 743, 743, 829, 829]}, "dispersion_cm-1": {"(ζ, 0, 0)": {"ζ = 0": [0, 0, 0, 49, 59, 72, 75, 77, 87, 93, 96, 113, 128, 139, 140, 141, 146, 158, 172, 174, 182, 204, 210, 216, 218, 225, 240, 246, 261, 278, 280, 281, 287, 303, 325, 325, 343, 343, 344, 362, 368, 388, 395, 406, 410, 418, 432, 443, 464, 481, 486, 487, 502, 506, 517, 534, 538, 571, 609, 625, 644, 707, 735, 774, 795, 815], "ζ = 1/2*": [-91, -67, 58, 65, 85, 98, 108, 110, 112, 116, 118, 125, 141, 158, 165, 166, 173, 187, 197, 215, 221, 223, 234, 241, 248, 255, 263, 268, 284, 312, 318, 328, 333, 355, 358, 363, 369, 375, 376, 381, 400, 402, 405, 417, 420, 426, 437, 458, 467, 492, 498, 503, 504, 515, 536, 550, 565, 566, 641, 644, 645, 650, 744, 760, 805, 805], "ζ = 1": [32, 40, 43, 46, 67, 68, 81, 85, 89, 92, 93, 94, 135, 137, 144, 145, 145, 151, 172, 177, 184, 201, 210, 218, 220, 222, 226, 243, 245, 267, 276, 277, 287, 305, 308, 319, 326, 339, 343, 344, 367, 367, 388, 402, 404, 431, 433, 447, 461, 472, 475, 498, 498, 505, 515, 539, 540, 571, 610, 612, 624, 673, 774, 776, 815, 818]}, "(0, ζ, 0)": {"ζ = 0": [0, 0, 0, 59, 61, 74, 75, 83, 87, 93, 96, 120, 132, 139, 141, 142, 146, 161, 174, 174, 182, 204, 209, 210, 218, 225, 229, 240, 247, 261, 278, 281, 287, 294, 306, 325, 325, 343, 344, 345, 362, 369, 395, 407, 410, 414, 432, 443, 454, 481, 487, 492, 500, 504, 517, 538, 539, 571, 609, 612, 625, 673, 774, 776, 815, 818], "ζ = 1/2*": [18, 23, 39, 50, 62, 67, 81, 84, 89, 93, 95, 109, 133, 139, 142, 143, 145, 156, 172, 176, 183, 202, 209, 214, 219, 223, 228, 242, 246, 264, 277, 279, 287, 300, 305, 323, 326, 341, 343, 345, 364, 368, 396, 398, 406, 427, 432, 445, 455, 478, 481, 495, 499, 505, 516, 539, 539, 571, 610, 612, 625, 673, 774, 776, 815, 818], "ζ = 1": [32, 40, 43, 46, 67, 68, 81, 85, 89, 92, 93, 94, 135, 137, 144, 145, 145, 151, 172, 177, 184, 201, 210, 218, 220, 222, 226, 243, 245, 267, 276, 277, 287, 305, 308, 319, 326, 339, 343, 344, 367, 367, 388, 402, 404, 431, 433, 447, 461, 472, 475, 498, 498, 505, 515, 539, 540, 571, 610, 612, 624, 673, 774, 776, 815, 818]}, "(0, 0, ζ)": {"ζ = 0": [0, 0, 0, 49, 59, 72, 74, 75, 91, 96, 101, 113, 128, 132, 141, 142, 146, 169, 172, 181, 204, 208, 209, 213, 216, 219, 225, 240, 246, 271, 278, 281, 287, 294, 303, 325, 330, 343, 343, 348, 369, 388, 395, 407, 409, 418, 422, 432, 461, 464, 481, 492, 494, 502, 517, 534, 539, 569, 602, 625, 644, 705, 735, 795, 798, 831], "ζ = 1/4*": [37, 61, 71, 73, 82, 84, 85, 88, 95, 101, 115, 126, 130, 135, 143, 144, 145, 165, 180, 181, 203, 206, 217, 222, 223, 228, 234, 237, 245, 277, 288, 288, 298, 299, 311, 314, 329, 336, 339, 346, 360, 375, 392, 395, 403, 405, 415, 433, 450, 460, 490, 495, 506, 515, 517, 530, 534, 559, 598, 623, 651, 701, 731, 769, 811, 838], "ζ = 1/2": [64, 64, 76, 76, 90, 90, 102, 102, 121, 121, 124, 124, 138, 138, 145, 145, 171, 171, 184, 184, 195, 195, 222, 222, 237, 237, 242, 242, 262, 262, 292, 292, 304, 304, 320, 320, 332, 332, 344, 344, 346, 346, 375, 375, 399, 399, 431, 431, 448, 448, 498, 498, 511, 511, 524, 524, 547, 547, 601, 601, 676, 676, 743, 743, 829, 829]}}, "density_of_states": {"bin_width_cm-1": 50, "percent_of_modes": [1, 9, 10, 7, 9, 9, 10, 9, 7, 7, 7, 2, 4, 2, 1, 2, 3], "percent_imaginary": 0.8}, "mean_frequency_cm-1": null, "zero_point_energy_meV_per_atom": null, "vibrational_entropy_J_per_K_mol_atoms": null, "isochoric_heat_capacity_J_per_K_mol_atoms": null}, "ground_state": {"method": "r²SCAN", "program": "our DFT code", "energy_above_hull_meV_per_atom": 7, "magnetic_order": "none"}, "notes_on_the_results": {"notes": ["There are imaginary modes at 2 of the 6 wavevectors that were calculated. The lowest calculated mode is 91i cm⁻¹ at q = (1/2, 1/2, 0). It has 85% of its kinetic energy on O and 15% on La. O moves furthest. So the crystal would distort at 0 K, unless zero-point motion prevents it. Heat can make such a structure stable, which harmonic phonons can't show.", "The sums over the modes don't count as values, since they need every mode to be real. With every imaginary mode, which is 0.8% of all, taken as a real one of the same size, the sums over the zone give a mean frequency of 338 cm⁻¹, a zero-point energy of 62.9 meV per atom, and at 298 K an entropy of 21.3 and a heat capacity of 19.5 J/(K·mol of atoms). The lowest gap in the spectrum runs from 571 to 597 cm⁻¹.", "The remaining notes are on the crystal's structure and ground state.", "The crystal lies 7 meV per atom above another structure of this formula, a measured one (COD 1001022) in space group P2_1."]}, "run_times": {"this_property": ["Our DFT code, r²SCAN single point (22 atoms, 120 k-points): 54 s on 4 vCPUs (AMD EPYC).", "Our DFT code, r²SCAN single point, 176 runs: from 15 s (22 atoms, 120 k-points) to 91 s (44 atoms, 60 k-points) on 16 vCPUs (AMD EPYC), summing to 2.1 h.", "Our DFT code, r²SCAN DFPT permittivity and Born charges with their ground state (22 atoms, 40 k-points, further k-points of its own for the field's response): 46 s on 4 vCPUs (AMD EPYC).", "phonopy, phonon spectrum and thermal properties from given force constants (22 atoms): 15 s on 4 vCPUs (Intel Xeon).", "phonopy, phonon density of states from given force constants (22 atoms): 3 s on 4 vCPUs (AMD EPYC).", "phonopy, phonon dispersion from given force constants (22 atoms): 2 s on 4 vCPUs (AMD EPYC).", "Together these used 34 vCPU-hours."]}}